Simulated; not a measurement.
{"formula": "NiRu2Pt", "space_group": "Pmma", "property": "magnetic ground state among collinear orders", "method": {"name": "r²SCAN", "program": "dft", "known_error": "On metals of V to Ni other than oxides and halides in our tests, it told rightly whether a magnet has a net moment or is an antiferromagnet in 82 of 96, made strong magnets' net moments 14% too large on average, and gave moments to 13 of 22 that have no magnetic order. Its competing phases and elements may have used any of our builds. Put on one zero, their energies agreed within 0.13 meV per atom in nine of ten, but about one magnetic run in fifty ended in another state."}, "notes": ["The moments are spins alone, and a site's is that within a sphere whose radius is about 0.4 of its atom's shortest bond.", "A label such as Ru1 counts that element's sites, in the structure's order.", "The values with spin–orbit coupling rest on a further run, with no atom moved and the spins started along c. All the others leave it out.", "Plain r²SCAN's moments in the antiferromagnetic metals that we tested were about right where the measured ones are large, but 1 to 2 μB too high where those are about 2 μB or less. Plain r²SCAN also gives moments, small or large, to many metals that have no magnetic order."], "caution": "Some of these results are doubtful; see the notes after them.", "values": {"magnetic_order": "antiferromagnetic", "kind_of_order_is_decided_in_this_method": true, "net_moment_μB_per_formula_unit": 0.0, "site_moments_μB": {"Ni": [0.48, -0.48], "Ru1": [0.13, -0.13], "Ru2": [0.14, -0.14], "Pt": [0.11, -0.11]}, "with_spin_orbit": {"sizes_of_spin_moments_μB": {"Ni": 0.4}}, "without_it_on_the_same_k_points": {"sizes_of_spin_moments_μB": {"Ni": 0.44}}, "list_of_orders": [{"order": "the ground state's order (spins opposed in none of the Ni–Ni pairs at 2.71 Å, none at 3.72 Å, all at 5.95 Å and none at 5.97 Å)", "energy_meV_per_magnetic_atom": -4.4}, {"order": "parallel spins", "energy_meV_per_magnetic_atom": 0}, {"order": "spins opposed in all of the Ni–Ni pairs at 2.71 Å, all at 3.72 Å, all at 5.95 Å and all at 5.97 Å", "energy_meV_per_magnetic_atom": 0.7}, {"order": "spins opposed in all of the Ni–Ni pairs at 2.71 Å, all at 3.72 Å, none at 5.95 Å and all at 5.97 Å", "energy_meV_per_magnetic_atom": 1.5}]}, "structure": {"cell": {"a": 3.764, "b": 3.724, "c": 7.602}, "sites": [["Ni", "2e", 0.25, 0, 0.1284], ["Ru", "2e", 0.25, 0, 0.6179], ["Ru", "2f", 0.25, 0.5, 0.3807], ["Pt", "2f", 0.25, 0.5, 0.8741]], "relaxed_in": "r²SCAN", "starting_structure": "a calculated one from the Alexandria database"}, "ground_state": {"method": "r²SCAN", "program": "dft", "energy_above_hull_meV_per_atom": 83}, "notes_on_the_results": {"notes": ["By their coarse meshes of k-points, the list's energies can be several meV off.", "Spins are parallel out to 5.29 Å, and opposed in all of the Ni–Ni pairs at 5.95 Å and in none at 5.97 Å. The spins form (001) layers 1.9 to 5.6 Å apart, two up and two down. DFT often gives a metal weak moments that the real one lacks, so this one's may not be real.", "This is the lowest state found from 11 collinear starts. The list's distances and energies, per Ni, are from rougher runs with fewer k-points, on the structure relaxed from parallel spins. With the full k-points, and relaxed only where that promised a gain, this state lies 5.6 meV per Ni below parallel spins. Relaxing this order promised next to no gain, so its structure is the one to which the parallel start relaxed. The list leaves out further states, from +2.4 up."]}}